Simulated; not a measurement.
{"material": "amorphous Sn₄₃Ga₃₆In₂₁ oxide", "nominal_atomic_percent": {"Ga": 13.26, "In": 7.73, "O": 63.17, "Sn": 15.84}, "how_its_cells_were_made": "The learned potential PET-MAD-S 1.6 cooled 6 melts of about 101 atoms (starting temperature 3400 to 3800 K) at 76 to 83 K/ps, with its pressure corrected to DFT's, to 45% of their starting temperature, and then to 300 K in a few ps. VASP, in r²SCAN+rVV10 without spin, then relaxed each glass's atoms and volume at 0 K. Springs kept the hot anions from pairing. So fast a quench leaves more disorder than a real glass has, and the composition may really crystallise or unmix.", "cell": "Number 3 of 6. One cell's values scatter about the glass's.", "atoms_in_the_cell": {"Ga": 14, "In": 8, "O": 65, "Sn": 16}, "structure": {"method": "A learned potential's quench, last relaxed in r²SCAN+rVV10 by our DFT code.", "cubic_cell_side_angstrom": 10.838, "positions_angstrom": {"Ga": [[6.48, 3.18, 5.56], [4.4, 9.05, 9.17], [9.12, 9.31, 6.75], [2.21, 2.46, 6.77], [2.85, 5.83, 5.79], [4.49, 3.92, 8.24], [2.66, 3.6, 0.75], [1.89, 3.97, 3.89], [5.2, 6.97, 7.14], [7.62, 2.14, 2.94], [9.41, 4.47, 4.41], [10.1, 0.15, 4.15], [3.7, 10.53, 6.3], [3.74, 1.13, 9.55]], "In": [[8.1, 7.34, 4.31], [1.19, 8.65, 4.44], [8.73, 8.67, 9.63], [2.45, 6.81, 2.23], [8.69, 5.9, 0.99], [5.97, 7.31, 0.6], [7.06, 10.5, 4.68], [5.83, 0.11, 1.14]], "O": [[6.44, 5.6, 7.07], [7.06, 9.13, 0.25], [6.13, 1.52, 4.65], [8.31, 1.99, 7.17], [0.47, 2.88, 7.35], [2.78, 8.12, 8.46], [1.78, 6.93, 0.26], [9.28, 9.28, 3.65], [10.75, 8.43, 6.55], [7.69, 8.83, 5.75], [9.86, 10.17, 0.63], [2.18, 9.55, 6.06], [7.82, 0.37, 1.87], [1.17, 6.51, 5.49], [3.01, 8.53, 3.43], [0.28, 1.79, 1.4], [1.95, 9.99, 0.66], [5.76, 8.33, 8.15], [0.97, 5.84, 8.36], [4.21, 4.21, 1.53], [7.74, 7.36, 2.27], [1.08, 0.44, 8.1], [3.7, 5.57, 7.61], [0.63, 7.84, 2.53], [8.92, 10.28, 8.29], [2.05, 4.33, 10.0], [3.12, 5.49, 3.8], [5.84, 2.99, 7.26], [2.4, 3.97, 5.69], [10.06, 0.0, 6.0], [5.03, 3.74, 4.42], [8.72, 2.84, 1.58], [5.09, 9.85, 5.34], [7.37, 3.93, 9.67], [9.58, 7.77, 0.55], [9.5, 4.78, 7.91], [6.27, 9.42, 3.01], [3.78, 10.63, 8.14], [6.62, 5.12, 1.52], [4.65, 7.0, 2.2], [3.25, 2.54, 8.27], [2.86, 1.81, 0.3], [3.3, 1.38, 5.62], [1.54, 4.52, 1.97], [9.24, 5.99, 5.42], [9.57, 5.24, 2.73], [8.6, 1.14, 4.17], [6.12, 6.59, 4.33], [8.85, 7.35, 7.91], [4.57, 10.47, 10.44], [2.56, 2.41, 3.08], [7.55, 6.62, 10.17], [7.62, 0.98, 10.2], [4.73, 4.84, 9.82], [0.94, 10.73, 3.52], [10.17, 4.63, 0.06], [7.75, 3.67, 4.32], [6.0, 2.27, 1.92], [4.08, 7.26, 5.72], [4.04, 0.34, 2.55], [5.34, 2.21, 9.8], [0.16, 8.69, 9.38], [4.3, 7.49, 10.3], [0.05, 3.43, 4.0], [10.07, 2.17, 9.56]], "Sn": [[2.8, 6.29, 9.46], [10.53, 6.44, 6.95], [5.8, 3.7, 0.32], [2.04, 0.66, 1.9], [7.77, 5.63, 8.48], [4.31, 1.84, 3.84], [10.1, 1.18, 7.7], [10.56, 3.69, 1.86], [4.84, 8.29, 4.03], [5.18, 5.24, 3.09], [9.3, 1.23, 0.41], [1.32, 9.34, 7.88], [7.12, 2.16, 8.72], [8.42, 9.21, 1.81], [0.59, 8.59, 0.54], [0.18, 4.04, 9.13]]}}, "density": {"method": "The volume that VASP's r²SCAN+rVV10 gave after the learned potential's quench.", "known_error": "It was 4% from the measured density (root mean square) in 45 oxide glasses and dense films.", "g_per_cm3": 6.31}, "thermal_conductivity": {"method": "Calculated by the harmonic theory of Allen and Feldman, in r²SCAN+rVV10 without spin, by our plane-wave PAW DFT code. That relaxed the cell's atoms again at its volume, to 0.003 eV/Å, and found its force constants by perturbation theory, at 500 eV and Γ. They were interpolated to 4×4×4 wavevectors, with the long-ranged forces of the Born charges. A mode's diffusivity sums its couplings to the others by the heat flux, and we gave that sum's delta function a Gaussian's standard deviation of 1 meV, which is four spacings of the lower half of the modes. The modes have Bose–Einstein statistics, and the structure is frozen at every temperature. Anharmonicity, the long free paths of sound waves, any electrons' heat and a film's interfaces are left out.", "known_error": "It usually reads low, and it failed its check on films. For about 55 bulk oxide glasses at room temperature, it gave a median 0.8 of the measured value, and 0.65 to 1.1 for eight in ten. About a quarter of those were measured as diffusivities, which we multiplied by our own heat capacities. For 19 oxide and nitride films the median was 0.8 too, but that range was 0.5 to 1.6, and it predicted the changes between one laboratory's films no better than assuming none. In–Zn and In–Ga–Zn oxides read 0.45 to 0.75, and no oxide of Hf or Zr could be checked. Other temperatures are nearly unchecked, and the cold values can be much lower still, as Si₃N₄'s was at 100 K.", "at_300_k_w_per_m_k": 0.825, "along_x_y_and_z_at_300_k_w_per_m_k": [0.824, 0.828, 0.823], "by_temperature_w_per_m_k": {"100 K": 0.441, "150 K": 0.593, "200 K": 0.699, "250 K": 0.773, "300 K": 0.825, "400 K": 0.889, "500 K": 0.924, "600 K": 0.945}}, "dielectric_response": {"method": "Perturbation theory in r²SCAN+rVV10 by our DFT code, on a shifted 2×2×2 mesh, with the ions' part from the harmonic modes at Γ. One soft mode can dominate that part in a cell.", "known_error": "These weren't themselves checked against measurements. In 356 oxide cells both constants were a median 2% above those of a method in VASP, whose static constant erred by about 25% against measured oxides. That one was 1.6 to 1.8 times too high for five of nine films with much La or Zr, and only 0.4 to 0.6 of the four highest measured constants, those of Nb₂O₅, SrTa₂O₆, LaLuO₃ and a bismuth borate.", "electronic_dielectric_constant": 4.18, "static_dielectric_constant": 16.7, "mean_born_charges_e": {"Ga": 3.03, "In": 3.36, "O": -2.06, "Sn": 4.05}}, "run_times": ["r²SCAN+rVV10 relaxation, perturbation theory with a field and Allen–Feldman sums in our DFT code (103 atoms): 746 s on 16 vCPUs (AMD EPYC)."]}